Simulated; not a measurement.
{"formula": "K3TlCl6", "space_group": "P2_1/c", "property": "Bader charges", "method": {"name": "r²SCAN+rVV10, with Bader's analysis of the density", "program": "our DFT code", "known_error": "In our tests on over 100 crystals, our DFT code's and VASP's mean charges of an element differed by 0.01 e in the median, and by about 0.3 e at most, in perchlorates, where our DFT code's match a calculation with all the electrons."}, "notes": ["A Bader charge is not an oxidation state: in a salt it's usually smaller, and in an alloy it also counts how the atoms share the space.", "Our own script averages the atoms' charges, and gives any maximum of the density on a bond between two like atoms of a non-metal or metalloid to those atoms.", "The values leave out spin–orbit coupling.", "The remaining notes are on the crystal's structure and ground state.", "The gap of a halide in r²SCAN+rVV10 is typically 25 to 35% too narrow, by our tests."], "values": {"mean_charges_e": {"K": 0.86, "Tl": 1.42, "Cl": -0.67}, "mean_basin_volumes_Å3": {"K": 21.3, "Tl": 17.5, "Cl": 35.3}}, "structure": {"cell": {"a": 7.176, "b": 7.871, "c": 12.504, "beta": 123.5}, "sites": [["K", "2a", 0, 0, 0], ["K", "4e", 0.2126, 0.0877, 0.7478], ["Tl", "2d", 0.5, 0, 0.5], ["Cl", "4e", 0.1471, 0.1696, 0.4448], ["Cl", "4e", 0.2699, 0.716, 0.4286], ["Cl", "4e", 0.4017, 0.0509, 0.2698]], "relaxed_in": "r²SCAN+rVV10", "starting_structure": "a calculated one from the Open Quantum Materials Database"}, "ground_state": {"method": "r²SCAN+rVV10", "program": "our DFT code", "energy_above_hull_meV_per_atom": 16, "magnetic_order": "none"}, "notes_on_the_results": {"notes": ["The remaining notes are on the crystal's structure and ground state.", "The crystal lies 16 meV per atom above another structure of this formula, one built by analogy with a form of K₃YCl₆, in space group P2_1/c too but with its atoms arranged differently."]}, "run_times": {"this_property": ["Our DFT code, r²SCAN+rVV10 single point with Bader charges (20 atoms, 72 k-points): 12 s on 16 vCPUs (AMD EPYC)."]}}